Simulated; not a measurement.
{"formula": "Cs3Li2GaMo4O16", "space_group": "I-42d", "property": "spin–orbit splittings at the band edges", "method": {"name": "r²SCAN with spin–orbit coupling", "program": "dft", "known_error": "In our tests on 11 semiconductors with no atom heavier than tellurium, r²SCAN's split-off energies were typically 5% under the measured ones (in Carrier and Wei, arXiv:cond-mat/0403409), while its gaps are usually too narrow, and its spin splittings have had only one test against measurement (Sakano et al., arXiv:1205.3005)."}, "notes": ["The bands, and so the gap, were made self-consistent with spin–orbit coupling, with no atom moved.", "Coordinates of k are in the reciprocal axes of the conventional cell.", "The remaining notes are on the crystal's structure and ground state.", "In a wide-gap oxide of Ti, V, Nb, Ta, Mo or W, the gap in r²SCAN is typically 0 to 15% below the measured edge of absorption, by our tests."], "values": {"r²SCAN_gap_without_the_coupling_eV": 4.64, "r²SCAN_gap_with_the_coupling_eV": 4.63, "valence_top_at": "zone-boundary point k = (0.5, 0, 0.5)", "conduction_bottom_at": "Γ", "valence_spin_splitting_meV": 0, "valence_spin_splitting_coefficient_α_eV_Å": "under 0.05", "conduction_spin_splitting_meV": 0, "conduction_spin_splitting_coefficient_α_eV_Å": "under 0.05"}, "structure": {"cell": {"a": 12.19, "c": 12.201}, "sites": [["Cs", "4a", 0, 0, 0], ["Cs", "8d", 0.3634, 0.25, 0.125], ["Li", "8d", 0.8757, 0.25, 0.125], ["Ga", "4b", 0, 0, 0.5], ["Mo", "16e", 0.0975, 0.1507, 0.2779], ["O", "16e", 0.0316, 0.6594, 0.0344], ["O", "16e", 0.071, 0.681, 0.4456], ["O", "16e", 0.084, 0.589, 0.6642], ["O", "16e", 0.1583, 0.2196, 0.9621]], "relaxed_in": "r²SCAN", "starting_structure": "a calculated one from the Materials Project"}, "ground_state": {"method": "r²SCAN", "program": "dft", "energy_above_hull_meV_per_atom": 2, "magnetic_order": "none"}, "notes_on_the_results": {"notes": ["Without the coupling, neither edge is a threefold level that lies clear of the other bands, so no split-off energy is given.", "Spins at the valence edge: the band's two branches lie within 1 meV of each other. Near the zone-boundary point k = (0.5, 0, 0.5) they have no splitting that is linear in k, or one with a coefficient under 0.05 eV Å. The fit gives about 0.014, which is too small to be resolved here.", "Spins at the conduction edge: the band's two branches lie within 1 meV of each other. Near Γ they have no splitting that is linear in k, or one with a coefficient under 0.05 eV Å. The fit gives about 0.030, which is too small to be resolved here."]}, "run_times": {"this_property": ["r²SCAN+SOC single point with band energies (52 atoms, 16 k-points, with a search for the band edges over many further k-points): 4.0 min on 16 vCPUs (AMD EPYC)."]}}